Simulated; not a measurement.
{"material": "5 layers of MoS₂, stacked as AbA BcB AbA BcB CbC", "series": ["5 layers of MoS₂: the stacking changes"], "method": "Plane-wave PAW DFT in VASP, with static nuclei and a dipole correction, for a free-standing stack. It's relaxed in r²SCAN+rVV10 at 380 eV and 12×12 k-points, and again in each of rev-vdW-DF2, optB86b-vdW and LDA, on that method's own lattice. The lattice is the lone layer's. HSE06-D3(BJ) gives single points on the r²SCAN+rVV10 structures, at 350 eV and 6×6 k-points. Levels are generalised Kohn–Sham ones, on the mesh and the lines of symmetry, or for HSE06 on its mesh and at the main method's edges and valleys. Spin–orbit coupling is left out unless it's named, and starts with spin were tried in r²SCAN+rVV10. Each layer's type of structure is assumed, and it may never have been made in that form. The stacking is chosen, and keeps its threefold symmetry. It needn't be the lowest. The FFT grids are set by hand, so that compared runs share them, and VASP warns wherever one is under its accurate size.", "definitions": "A stacking's letters are its planes' sites from the bottom, with capitals for the anions and a space between layers. Two layers are parallel if the sites run the same way from the first plane of each to its second. The binding energy is against the layers alone on the same lattice, per area of one interface, and a spacing is between the facing planes of atoms. The potential's step is the electrostatic potential in the vacuum above less that below, and so is positive where the dipole points up. An electron's vacuum level is that much higher below than above. The polarisation is the dipole per area, which is ε₀ times the step. The moved electrons are those that cross the middle of a gap as the layers are put together.", "known_errors": ["Against measurements, r²SCAN+rVV10's mean absolute error, as a share of their mean, is 16% for the steps of BN's and four dichalcogenides' parallel stacks of 2 to 6 layers (chiefly Wang et al., arXiv:2108.07659, and Cao et al., arXiv:2407.20303; 14 values, mostly too low; 18% in changes between like cases, with 13 of 16 the right way; mark met); 0.3% for hexagonal layers' lattice constants, against their bulk crystals' (11 values, mostly too high; 2.2% in changes between like cases, with 53 of 53 the right way; mark met); 1.6% for the distances between layers' middles, against their bulk crystals' (13 values, mostly too high; 3.4% in changes between like cases, with 67 of 67 the right way; mark met). The marks are our own, and were set beforehand.", "r²SCAN+rVV10's steps are 10% off measured ones in bilayers and 20% in thicker stacks, for BN and dichalcogenides. It puts MoS₂'s above those of WS₂, MoSe₂ and WSe₂, where the one study of all four puts it lowest.", "The LDA has no long-range dispersion. Its binding energies in an early sample of bilayers differ from r²SCAN+rVV10's by 34% (144 cases, mostly below, and 50% at worst).", "Band edges and gaps weren't checked against measurements. These methods' gaps, HSE06's included, are usually under a free layer's quasiparticle gap."], "layers": [{"layer": "MoS₂", "structure": "trigonal prismatic (H)", "r²SCAN+rVV10": {"own_lattice_constant_A": 3.171, "strain_percent": 0.0, "size_of_its_own_step_V": 0.0}}], "each_layer_against_the_one_below": ["parallel", "parallel", "parallel", "antiparallel"], "lattice_constant_A": {"r²SCAN+rVV10": 3.171, "rev-vdW-DF2": 3.163, "optB86b-vdW": 3.161, "LDA": 3.12}, "binding_energy_meV_per_A2": {"r²SCAN+rVV10": 22.19, "LDA": 12.66}, "spacings_from_the_bottom_A": {"r²SCAN+rVV10": [3.1, 3.092, 3.092, 3.118], "rev-vdW-DF2": [3.018, 3.017, 3.017, 3.041], "optB86b-vdW": [3.035, 3.036, 3.036, 3.059], "LDA": [2.893, 2.898, 2.898, 2.925]}, "potential's_step_mV": {"r²SCAN+rVV10": -55.6, "rev-vdW-DF2": -63.1, "optB86b-vdW": -59.5, "LDA": -83.8, "HSE06-D3(BJ)": -51.0}, "methods_agree_on_its_sign": "yes", "polarisation_pC_per_m": {"r²SCAN+rVV10": -0.492, "rev-vdW-DF2": -0.559, "optB86b-vdW": -0.527, "LDA": -0.742, "HSE06-D3(BJ)": -0.452}, "rise_of_the_mean_potential_at_the_atoms_from_each_layer_to_the_next_mV": {"r²SCAN+rVV10": [-45.9, 54.7, -56.1, -8.6], "rev-vdW-DF2": [-51.2, 60.4, -62.2, -10.2], "rev-vdW-DF2 with spin–orbit coupling": [-51.1, 60.2, -62.1, -10.3], "optB86b-vdW": [-48.8, 56.7, -58.5, -9.2], "LDA": [-66.0, 78.7, -81.5, -15.3], "HSE06": [-42.4, 50.2, -51.4, -7.5]}, "electrons_moved_up_across_each_gap_1e12_per_cm2": {"r²SCAN+rVV10": [1.7, -1.81, 1.8, 0.05]}, "gap_eV": {"r²SCAN+rVV10": 1.096, "rev-vdW-DF2": 0.947, "rev-vdW-DF2 with spin–orbit coupling": 0.922, "optB86b-vdW": 0.98, "LDA": 0.813, "HSE06": 1.505}, "valence_and_conduction_edges_against_the_vacuum_above_eV": {"r²SCAN+rVV10": [-5.539, -4.444], "rev-vdW-DF2": [-5.553, -4.606], "rev-vdW-DF2 with spin–orbit coupling": [-5.55, -4.628], "optB86b-vdW": [-5.525, -4.545], "LDA": [-5.451, -4.638], "HSE06": [-5.775, -4.27]}, "their_places": {"r²SCAN+rVV10": ["Γ, with 6%, 27%, 35%, 26% and 6% on the layers from the bottom", "K, with 0%, 0%, 100%, 0% and 0% on the layers from the bottom"], "rev-vdW-DF2 with spin–orbit coupling": ["Γ, with 6%, 28%, 35%, 26% and 6% on the layers from the bottom", "0.56 of the way from Γ to K, with 10%, 22%, 39%, 22% and 6% on the layers from the bottom"], "HSE06": ["Γ, with 6%, 27%, 36%, 26% and 6% on the layers from the bottom", "K, with 0%, 0%, 100%, 0% and 0% on the layers from the bottom"]}, "r²SCAN+rVV10_structure": {"cell_A": [[2.7463, -1.5856, 0.0], [2.7463, 1.5856, 0.0], [0.0, 0.0, 43.0]], "fractional_positions": {"S": "0.0000 0.0000 0.1747; 0.0000 0.0000 0.2472; 0.3333 0.3333 0.3193; 0.3333 0.3333 0.3918; 0.0000 0.0000 0.4637; 0.0000 0.0000 0.5362; 0.3333 0.3333 0.6081; 0.3333 0.3333 0.6805; 0.6667 0.6667 0.7531; 0.6667 0.6667 0.8256", "Mo": "0.3333 0.3333 0.2109; 0.6667 0.6667 0.3555; 0.3333 0.3333 0.4999; 0.6667 0.6667 0.6443; 0.3333 0.3333 0.7893"}}, "run_times": ["r²SCAN+rVV10 relaxation in VASP, 3 runs (3 atoms): 91 to 119 s each on 8 vCPUs (AMD EPYC).", "r²SCAN+rVV10 relaxation in VASP (15 atoms): 1,092 s on 16 vCPUs (AMD EPYC).", "r²SCAN+rVV10 single point and bands in VASP (15 atoms): 437 s on 32 vCPUs (AMD EPYC).", "rev-vdW-DF2 relaxation in VASP, 3 runs (3 to 15 atoms): 71 to 867 s each on 8 vCPUs (AMD EPYC).", "rev-vdW-DF2 single point and bands in VASP (15 atoms): 342 s on 16 vCPUs (AMD EPYC).", "rev-vdW-DF2 single point and bands with spin–orbit coupling in VASP (15 atoms): 828 s on 32 vCPUs (AMD EPYC).", "optB86b-vdW relaxation in VASP, 3 runs (3 to 15 atoms): 59 to 999 s each on 8 vCPUs (AMD EPYC).", "optB86b-vdW single point and bands in VASP (15 atoms): 301 s on 16 vCPUs (AMD EPYC).", "LDA relaxation in VASP, 3 runs (3 to 15 atoms): 29 to 1,169 s each on 8 vCPUs (AMD EPYC).", "LDA single point and bands in VASP (15 atoms): 221 s on 16 vCPUs (AMD EPYC).", "r²SCAN+rVV10 single points with spin in VASP (15 atoms): 1,263 s on 16 vCPUs (Intel Xeon).", "r²SCAN+rVV10 single points of the layers, together and alone, in VASP (15 atoms): 468 s on 16 vCPUs (AMD EPYC).", "HSE06-D3(BJ) single point in VASP (15 atoms): 1,083 s on 32 vCPUs (AMD EPYC)."]}